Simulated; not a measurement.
{"formula": "C19H11NO2", "space_group": "Pc", "property": "spin–orbit splittings at the band edges", "method": {"name": "r²SCAN with spin–orbit coupling", "program": "dft", "known_error": "In our tests on 11 semiconductors with no atom heavier than tellurium, r²SCAN's split-off energies were typically 5% under the measured ones (in Carrier and Wei, arXiv:cond-mat/0403409), while its gaps are usually too narrow, and its spin splittings have had only one test against measurement (Sakano et al., arXiv:1205.3005)."}, "notes": ["The bands, and so the gap, were made self-consistent with spin–orbit coupling, with no atom moved.", "Coordinates of k are in the reciprocal axes of the conventional cell."], "caution": "The crystal's structure or ground state is in some doubt; see the notes after the results.", "structure": {"cell": {"a": 5.772, "b": 3.737, "c": 29.77, "beta": 94.27}, "sites": [["C", "2a", 0, -0.0194, 0], ["C", "2a", 0.0388, 0.4003, 0.8009], ["C", "2a", 0.0741, 0.4096, 0.213], ["C", "2a", 0.2409, 0.4361, 0.2875], ["C", "2a", 0.2622, 0.3364, 0.243], ["C", "2a", 0.4715, 0.1837, 0.9336], ["C", "2a", 0.5093, 0.063, 0.8906], ["C", "2a", 0.5574, 0.458, 0.5904], ["C", "2a", 0.6528, 0.1384, 0.966], ["C", "2a", 0.7201, 0.0961, 0.3811], ["C", "2a", 0.7234, 0.3964, 0.6845], ["C", "2a", 0.7776, 0.3938, 0.1045], ["C", "2a", 0.8434, 0.4508, 0.1515], ["C", "2a", 0.8519, 0.3277, 0.7702], ["C", "2a", 0.8663, -0.0232, 0.9579], ["C", "2a", 0.8646, 0.143, 0.0302], ["C", "2a", 0.8696, 0.4226, 0.7251], ["C", "2a", 0.8994, 0.1419, 0.4141], ["C", "2a", 0.9152, 0.2164, 0.0764], ["H", "2a", 0.028, 0.3266, 0.8359], ["H", "2a", 0.0611, 0.2671, 0.4063], ["H", "2a", 0.0825, 0.1191, 0.0901], ["H", "2a", 0.1726, 0.1215, 0.5085], ["H", "2a", 0.3103, 0.3083, 0.9416], ["H", "2a", 0.3838, 0.3854, 0.3124], ["H", "2a", 0.4168, 0.207, 0.2324], ["H", "2a", 0.3727, 0.0923, 0.8639], ["H", "2a", 0.5512, 0.2839, 0.6795], ["H", "2a", 0.6968, 0.1987, 0.7808], ["H", "2a", 0.7429, 0.1885, 0.3472], ["O", "2a", 0.0579, 0.3318, 0.1681], ["O", "2a", 0.6518, 0.2407, 0.0098], ["N", "2a", 0.3797, 0.3208, 0.582]], "relaxed_in": "r²SCAN+rVV10", "starting_structure": "a measured one from the Crystallography Open Database"}, "values": {"r²SCAN_gap_without_the_coupling_eV": 1.64, "r²SCAN_gap_with_the_coupling_eV": 1.64, "valence_top_at": "zone-boundary point k = (0.5, 0, 0)", "conduction_bottom_at": "zone-boundary point k = (0.5, 0, 0)", "valence_spin_splitting_meV": 0, "valence_spin_splitting_coefficient_α_eV_Å": "under 0.05", "conduction_spin_splitting_meV": 0, "conduction_spin_splitting_coefficient_α_eV_Å": "under 0.05"}, "ground_state": {"method": "r²SCAN+rVV10", "program": "dft", "energy_above_hull_meV_per_atom": 266, "magnetic_order": "none"}, "notes_on_the_results": {"notes": ["Without the coupling, neither edge is a threefold level that lies clear of the other bands, so no split-off energy is given.", "Spins at the valence edge: the band's two branches lie within 1 meV of each other. Near the zone-boundary point k = (0.5, 0, 0) they have no splitting that is linear in k, or one with a coefficient under 0.05 eV Å.", "Spins at the conduction edge: the band's two branches lie within 1 meV of each other. Near the zone-boundary point k = (0.5, 0, 0) they have no splitting that is linear in k, or one with a coefficient under 0.05 eV Å.", "The remaining notes are on the crystal's structure and ground state.", "Its volume ends 7% smaller than in the measured structure from which it began. The calculation leaves out thermal and zero-point expansion.", "In our tests on crystals of molecules, so narrow a gap in r²SCAN+rVV10 was typically 25 to 40% narrower than HSE06's, which may itself be too narrow."]}, "run_times": {"this_property": ["r²SCAN single point, 2 runs (66 atoms): 7 s (24 k-points) and 18 s (60 k-points) on 16 vCPUs (AMD EPYC).", "r²SCAN single point with band energies, 2 runs (66 atoms, 24 k-points): 29 s (bands at 49 k-points) and 29 s (bands at 12 k-points) on 16 vCPUs (Intel Xeon).", "r²SCAN+SOC single point with band energies (66 atoms, 24 k-points, with a search for the band edges over many further k-points): 98 s on 16 vCPUs (AMD EPYC).", "Together these used 48 vCPU-minutes."]}}